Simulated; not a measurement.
{"molecule": "ReF4", "what": "How rhenium tetrafluoride ionises, takes up an electron and breaks into ions, in the gas", "formula": "F4Re", "about": "Each species is calculated as one molecule in vacuum, in its lowest form found. Molecules are chosen to fill series, and some have never been made.", "series": ["The ions of MF4, in the gas", "The ions of ReX4, in the gas", "The ions of ReFₙ, in the gas", "Ions by the loss of F from MF4, in the gas", "Ions by the loss of X from ReX4, in the gas", "Ions by the loss of F from ReFₙ, in the gas"], "method": {"program": "PySCF 2.15.1, with density fitting. Our own code converges most of its orbitals, by direct minimisation, moves the atoms, and does some of its sums in a faster order.", "structures": "Relaxed in ωB97X-D3(BJ) and def2-TZVP (def2-SVP on C and H past 12 atoms), with core potentials beyond Kr, and with diffuse s and p functions for an anion. Differences of its forces gave the harmonic vibrations. Hirshfeld's charges and spins rest on spherical, spin-restricted Hartree–Fock atoms in their ground configurations, with fractional fillings.", "search": "A neutral's shapes, conformers and spins were searched with the learned potential OrbMol-v2, and then with DFT. Each ion was relaxed in its likely spins, first in def2-SVP, from the neutral's structure, from forms that the potential proposed and, with up to 8 atoms, from stretched and bent ones. It's the lowest form that any start reached, even if its bonds changed. Other isomers weren't searched for, and may lie lower.", "energies": "Differences of single points on those structures, with all electrons and scalar relativity (X2C), in x2c-TZVPPall with diffuse s, p and d functions (on H, x2c-TZVPall with a diffuse s). Each electronic state is the lowest found in ωB97X-D3(BJ), and the other methods start from it. Open shells are unrestricted, and so is a singlet where that was found to lower it. The main method is ωB97M-V, whose VV10 term is added after convergence, and B2GP-PLYP is a double hybrid. Each species has the spin that is lowest in ωB97M-V, unless all three other functionals put another lower. PBE0, and r²SCAN more so, tend to spread a hole or an extra electron too widely, which makes such ions too stable. An anion counts only if it holds its electron, in ωB97M-V and at its own structure, since the energy of one that doesn't depends on the basis.", "CCSD(T)": "On BHandHLYP's determinant of the same state, in x2c-QZVPPall with diffuse s to f functions (on H, x2c-TZVPPall with diffuse s and p). The empty orbitals are cut to the natural ones with fillings over about 10⁻⁴, and MP2 adds the rest. The valence is correlated, with the outer core of groups 1 to 12 and the filled d shell of groups 13 and 14. It isn't extrapolated to a complete basis.", "shared_terms": "Every method's value includes the same spin–orbit shift, from two-component X2C with Boettger's screening, in a split-valence basis, with 30% exact and 70% non-collinear Slater exchange, whose spin part is scaled where a transition metal's spin would otherwise change. In tests that scaling itself lowered a state by up to 0.14 eV (2% of an ionisation energy), and which states had it isn't recorded. The shift can also miss much of a degenerate level's lowering, which matters most in small radicals of heavy metals. Adiabatic values and thresholds are for 0 K, with the same unscaled zero-point energies. Vertical ones have none. An affinity is positive where the anion lies below the neutral.", "neutrals_whose_search_was_refined_in_PBE0-D3(BJ)_in_dft": ["ReF4", "ReF3"]}, "checks_against_measurements": ["On 24 measured vertical ionisation energies of transition metals' compounds (d⁰ and d¹⁰ halides and oxides, metallocenes and two carbonyls), ωB97M-V is off by a mean of 0.22 eV (2.3%), which passes the limit of 5% that was set beforehand, as do its trends. It had no case like this one, so this counts as unchecked.", "On 23 measured adiabatic ionisation energies of transition metals' compounds (small oxides, carbonyls, Cp compounds and three monofluorides), ωB97M-V is off by a mean of 0.22 eV (2.9%), which passes the limit of 5% that was set beforehand, as do its trends. It had no case like this one, so this counts as unchecked.", "On 36 measured adiabatic electron affinities of transition metals' compounds (mostly oxides and carbonyls, with only two halides), ωB97M-V is off by a mean of 0.20 eV (9.8%), which passes the limit of 12% that was set beforehand, as do its trends. It had no case like this one, so this counts as unchecked.", "On 14 measured vertical detachment energies (two thirds of them of metal halides' closed-shell anions), ωB97M-V is off by a mean of 0.13 eV (2.7%), but that is too few to judge. It gave no value for 1 more. Its mean signed error is -2.0%, and its largest is 0.22 eV. Its differences between related molecules are 17% off, and 5 of the 5 that are clearly not zero have the right sign. The other methods' mean errors are PBE0-D3(BJ) 11.1% on 14, r²SCAN-D4 15.0% on 14, B2GP-PLYP-D3(BJ) 5.4% on 14, CCSD(T) 1.2% on 14.", "On 16 measured thresholds of dissociative ionisation (of halomethanes, three hydrides and three carbonyls), ωB97M-V is off by a mean of 0.25 eV (2.1%), which passes the limit of 3% that was set beforehand, as do its trends. It had no case like this one, so this counts as unchecked.", "Vertical affinities and the other thresholds have no check of their own."], "check_of_the_search": "120 of these molecules, of up to 25 atoms, were drawn at random and calculated again from other starts, with twice the search. Of 63 main-group ones, 59 kept their ionisation energies and adiabatic affinity within 0.05 eV (about 0.5% of an ionisation energy), and in 1 a value changed by over 0.2 eV or only one search found the ion. Of 57 with a transition metal, 54 kept their ionisation energies and adiabatic affinity within 0.05 eV (about 0.5% of an ionisation energy), and in none a value changed by over 0.2 eV or only one search found the ion.", "check_in_a_second_code": "Psi4 1.11 repeated ωB97M-V's single points for 56 small molecules drawn at random, from its own first guess and with no search for the electronic state. Of 99 adiabatic ionisation energies and affinities, 88 agree within 0.02 eV (about 0.2% of an ionisation energy, or 1% of an affinity), and 9 differ by over 0.1 eV. In 8 of those Psi4's total energies are the higher, as they would be if it stopped in a higher state. The median difference is 0.3 meV. ", "doubts": ["Some of these results are doubtful; see the notes after them."], "ionisation": {"vertical_ionisation_energy": {"eV": {"ωB97M-V": 11.06, "PBE0-D3(BJ)": 10.94, "r²SCAN-D4": 10.49, "B2GP-PLYP-D3(BJ)": 10.82, "CCSD(T)": 10.95}, "agreement": "They agree on its sign, and span 0.57 eV (5% of ωB97M-V's).", "of_which_eV": {"spin–orbit": -0.24}}, "adiabatic_ionisation_energy": {"eV": {"ωB97M-V": 9.81, "PBE0-D3(BJ)": 9.74, "r²SCAN-D4": 9.56, "B2GP-PLYP-D3(BJ)": 9.74, "CCSD(T)": 9.91}, "agreement": "They agree on its sign, and span 0.35 eV (4% of ωB97M-V's).", "of_which_eV": {"zero-point": -0.01, "spin–orbit": -0.03}}, "the_ion's_relaxation_from_the_neutral's_structure_in_ωB97M-V_eV": -1.45, "the_orbital_that_is_emptied_in_ωB97M-V": {"percent_on": {"Re 5d": 68, "F 2p": 30}, "rms_radius_Å": 1.3, "without_that_electron_it_is_a": "triplet"}}, "attachment": {"vertical_electron_affinity": {"eV": {"ωB97M-V": 3.0, "PBE0-D3(BJ)": 2.79, "r²SCAN-D4": 2.73, "B2GP-PLYP-D3(BJ)": 2.96, "CCSD(T)": 2.99}, "agreement": "They agree on its sign, and span 0.27 eV (9% of ωB97M-V's).", "of_which_eV": {"spin–orbit": 0.14}}, "adiabatic_electron_affinity": {"eV": {"ωB97M-V": 3.14, "PBE0-D3(BJ)": 2.89, "r²SCAN-D4": 2.85, "B2GP-PLYP-D3(BJ)": 3.08, "CCSD(T)": 3.13}, "agreement": "They agree on its sign, and span 0.29 eV (9% of ωB97M-V's).", "of_which_eV": {"zero-point": 0.02, "spin–orbit": 0.18}}, "anion's_vertical_detachment_energy": {"eV": {"ωB97M-V": 3.28, "PBE0-D3(BJ)": 3.05, "r²SCAN-D4": 2.98, "B2GP-PLYP-D3(BJ)": 3.22, "CCSD(T)": 3.25}, "agreement": "They agree on its sign, and span 0.30 eV (9% of ωB97M-V's).", "of_which_eV": {"spin–orbit": 0.2}}, "the_ion's_relaxation_from_the_neutral's_structure_in_ωB97M-V_eV": -0.07, "the_extra_electron's_orbital_in_the_relaxed_anion_in_ωB97M-V": {"percent_on": {"Re 5d": 67, "Re 6s": 32}, "rms_radius_Å": 1.4, "without_that_electron_it_is_a": "quartet"}}, "breaking": {"a_threshold_is": "The least energy that an electron has to bring, for two parts at rest in their lowest forms. An ion can appear later than that, since no barrier or rate of breaking is calculated, and attachment happens only at the molecule's resonances, which aren't calculated either. A negative threshold means that the step gives out energy. To break a bond into neutrals or an ion pair, an electron usually has to excite the molecule first, which can take several eV more than the energy given. Only the breaks that are listed were calculated, and another, such as one within a ligand or the loss of H2 or HX, may need less.", "breaks": [{"parts": [{"species": "ReF3", "name": "rhenium trifluoride", "spins": {"ReF3": "triplet", "ReF3⁺": "quartet", "ReF3⁻": "quartet"}, "in_ωB97M-V_eV": {"adiabatic ionisation energy": 9.02, "adiabatic electron affinity": 1.89}}, {"species": "F", "name": "fluorine atom", "spins": {"F": "doublet", "F⁺": "triplet", "F⁻": "singlet"}, "in_ωB97M-V_eV": {"adiabatic ionisation energy": 17.43, "adiabatic electron affinity": 3.34}}], "thresholds": [{"bond dissociation energy at 0 K": "ReF4 → ReF3 + F", "eV": {"ωB97M-V": 4.56, "PBE0-D3(BJ)": 4.67, "r²SCAN-D4": 4.88, "B2GP-PLYP-D3(BJ)": 4.59, "CCSD(T)": 4.61}, "agreement": "They agree on its sign, and span 0.32 eV (7% of ωB97M-V's).", "of_which_eV": {"zero-point": -0.07, "spin–orbit": -0.03}}, {"dissociative ionisation": "e⁻ + ReF4 → ReF3⁺ + F + 2 e⁻", "eV": {"ωB97M-V": 13.58, "PBE0-D3(BJ)": 13.48, "r²SCAN-D4": 13.65, "B2GP-PLYP-D3(BJ)": 13.53, "CCSD(T)": 13.56}, "agreement": "They agree on its sign, and span 0.17 eV (1% of ωB97M-V's).", "of_which_eV": {"zero-point": -0.05, "spin–orbit": 0.02}, "dissociation_energy_of_ReF4⁺_into_these_in_ωB97M-V_eV": 3.77}, {"dissociative ionisation": "e⁻ + ReF4 → ReF3 + F⁺ + 2 e⁻", "eV": {"ωB97M-V": 21.99, "PBE0-D3(BJ)": 22.1, "r²SCAN-D4": 22.4, "B2GP-PLYP-D3(BJ)": 21.96, "CCSD(T)": 21.93}, "agreement": "They agree on its sign, and span 0.47 eV (2% of ωB97M-V's).", "of_which_eV": {"zero-point": -0.07, "spin–orbit": -0.03}, "dissociation_energy_of_ReF4⁺_into_these_in_ωB97M-V_eV": 12.18}, {"dissociative attachment": "e⁻ + ReF4 → ReF3⁻ + F", "eV": {"ωB97M-V": 2.68, "PBE0-D3(BJ)": 2.84, "r²SCAN-D4": 3.13, "B2GP-PLYP-D3(BJ)": 2.71, "CCSD(T)": 2.64}, "agreement": "They agree on its sign, and span 0.49 eV (18% of ωB97M-V's).", "of_which_eV": {"zero-point": -0.1, "spin–orbit": 0.04}, "dissociation_energy_of_ReF4⁻_into_these_in_ωB97M-V_eV": 5.81}, {"dissociative attachment": "e⁻ + ReF4 → ReF3 + F⁻", "eV": {"ωB97M-V": 1.23, "PBE0-D3(BJ)": 1.45, "r²SCAN-D4": 1.59, "B2GP-PLYP-D3(BJ)": 1.24, "CCSD(T)": 1.26}, "agreement": "They agree on its sign, and span 0.36 eV (29% of ωB97M-V's).", "of_which_eV": {"zero-point": -0.07, "spin–orbit": -0.03}, "dissociation_energy_of_ReF4⁻_into_these_in_ωB97M-V_eV": 4.37}, {"ion pair": "e⁻ + ReF4 → ReF3⁺ + F⁻ + e⁻", "eV": {"ωB97M-V": 10.25, "PBE0-D3(BJ)": 10.26, "r²SCAN-D4": 10.37, "B2GP-PLYP-D3(BJ)": 10.17, "CCSD(T)": 10.22}, "agreement": "They agree on its sign, and span 0.20 eV (2% of ωB97M-V's).", "of_which_eV": {"zero-point": -0.05, "spin–orbit": 0.02}}]}], "notes": ["In ωB97M-V the lowest dissociative ionisation here is e⁻ + ReF4 → ReF3⁺ + F + 2 e⁻, at 13.58 eV. It's the lowest in the other methods too.", "In ωB97M-V the lowest dissociative attachment here is e⁻ + ReF4 → ReF3 + F⁻, at 1.23 eV. It's the lowest in the other methods too."]}, "structures": [{"species": "ReF4", "spin": "quartet", "⟨S²⟩_in_ωB97M-V": 3.76, "spins_relaxed": ["doublet", "quartet"], "electronic_energies_of_other_low_spins_over_this_one_eV": {"doublet": {"ωB97M-V": 0.21, "PBE0-D3(BJ)": 0.34, "r²SCAN-D4": 0.14, "B2GP-PLYP-D3(BJ)": 0.32, "note": "This is a mixture of spins (⟨S²⟩ is 1.08 in ωB97M-V), so the pure doublet's gap may differ much."}}, "in_ωB97X-D3(BJ)": {"parts": [{"part": "Re", "count": 1, "Hirshfeld_charge_e": 0.82, "Hirshfeld_spin": 2.58}, {"part": "F", "count": 4, "distances_Å": {"Re–F": 1.856}, "Hirshfeld_charge_e": -0.2, "Hirshfeld_spin": 0.1}], "angles_degrees": {"F–Re–F": [90, 180]}, "zero_point_energy_eV": 0.235, "harmonic_wavenumbers_cm⁻¹": "122 192 197 202 305 658 693 694 736", "atoms_Å": "Re 0.000 0.000 0.000; F 1.496 -1.095 -0.095; F 0.333 0.606 -1.723; F -1.498 1.092 0.094; F -0.335 -0.608 1.722"}}, {"species": "ReF4⁺", "spin": "triplet", "⟨S²⟩_in_ωB97M-V": 2.01, "spins_relaxed": ["singlet", "triplet", "quintet"], "electronic_energies_of_other_low_spins_over_this_one_eV": {"singlet": {"ωB97M-V": 0.32, "PBE0-D3(BJ)": 0.34, "r²SCAN-D4": 0.37, "B2GP-PLYP-D3(BJ)": 0.36, "note": "This is a mixture of spins (⟨S²⟩ is 0.99 in ωB97M-V), so the pure singlet's gap may differ much. It's probably about twice as large."}}, "starts_relaxed": {"by the learned potential": 40, "by DFT": 16}, "in_ωB97X-D3(BJ)": {"parts": [{"part": "Re", "count": 1, "Hirshfeld_charge_e": 1.22, "Hirshfeld_spin": 1.45}, {"part": "F", "count": 4, "distances_Å": {"Re–F": 1.795}, "Hirshfeld_charge_e": -0.06, "Hirshfeld_spin": 0.14}], "angles_degrees": {"F–Re–F": [109, 110]}, "zero_point_energy_eV": 0.229, "harmonic_wavenumbers_cm⁻¹": "76 78 86 139 142 782 783 784 820", "atoms_Å": "Re 0.000 0.000 0.000; F 1.451 0.800 0.691; F 0.320 -0.418 -1.716; F -1.405 1.112 0.099; F -0.356 -1.495 0.928"}}, {"species": "ReF4⁻", "spin": "triplet", "⟨S²⟩_in_ωB97M-V": 2.01, "spins_relaxed": ["singlet", "triplet", "quintet"], "electronic_energies_of_other_low_spins_over_this_one_eV": {"quintet": {"ωB97M-V": 0.01, "PBE0-D3(BJ)": -0.1, "r²SCAN-D4": 0.08, "B2GP-PLYP-D3(BJ)": -0.02}, "singlet": {"ωB97M-V": 0.37, "PBE0-D3(BJ)": 0.32, "r²SCAN-D4": 0.17, "B2GP-PLYP-D3(BJ)": 0.43, "note": "This is a mixture of spins (⟨S²⟩ is 1.20 in ωB97M-V), so the pure singlet's gap may differ much."}}, "starts_relaxed": {"by the learned potential": 54, "by DFT": 21}, "in_ωB97X-D3(BJ)": {"parts": [{"part": "Re", "count": 1, "Hirshfeld_charge_e": 0.18, "Hirshfeld_spin": 1.71}, {"part": "F", "count": 4, "distances_Å": {"Re–F": 1.897}, "Hirshfeld_charge_e": -0.3, "Hirshfeld_spin": 0.07}], "angles_degrees": {"F–Re–F": [90, 180]}, "zero_point_energy_eV": 0.216, "harmonic_wavenumbers_cm⁻¹": "176 182 187 219 280 577 601 602 656", "atoms_Å": "Re 0.000 0.000 0.000; F 1.540 -1.103 -0.086; F 0.296 0.559 -1.788; F -1.543 1.100 0.085; F -0.293 -0.554 1.790"}}], "notes_on_the_results": {"doubts": ["CCSD(T) is unsure, since its triples move it by 0.66 eV for the vertical ionisation energy.", "The methods disagree on the spin of ReF4⁻: the quintet is lower in PBE0-D3(BJ) and B2GP-PLYP-D3(BJ), by up to 0.10 eV. The relaxed ReF4⁻ is taken as the triplet in every method."]}, "run_times": ["ωB97X-D3(BJ) relaxations of a neutral species, with its vibrations, and its single points in four functionals and with spin–orbit coupling, and its ions at that structure, its Hartree–Fock orbitals and its dipole in small fields, in PySCF, 3 runs (1 to 5 atoms): 14 to 1,298 s each on 4 vCPUs (AMD EPYC).", "CCSD(T) in a quadruple-zeta basis, in PySCF, 12 runs (4 to 5 atoms): 210 to 1,399 s each on 16 vCPUs (AMD EPYC, Intel Xeon).", "search over the ions' shapes, conformers and spins, with the learned potential OrbMol-v2, 2 runs (4 to 5 atoms): 24 to 36 s each on 4 vCPUs (AMD EPYC).", "ωB97X-D3(BJ) relaxations of a cation, with its vibrations, and its single points in four functionals and with spin–orbit coupling, in PySCF, 3 runs (1 to 5 atoms): 10 to 1,467 s each on 4 vCPUs (AMD EPYC).", "ωB97X-D3(BJ) relaxations of an anion, with its vibrations, and its single points in four functionals and with spin–orbit coupling, in PySCF, 3 runs (1 to 5 atoms): 13 to 2,013 s each on 4 vCPUs (AMD EPYC).", "CCSD(T) in a quadruple-zeta basis, in PySCF, 3 runs (1 atoms): 7 to 8 s each on 4 vCPUs (AMD EPYC)."]}